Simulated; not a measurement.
{"formula": "MnPdO6", "space_group": "P1", "property": "a calculation that gave no result", "of": {"calculation": "magnetocrystalline anisotropy", "settings": {"functional": "r2SCAN", "self-consistent": false}}, "method": {"name": "magnetocrystalline anisotropy, for the crystal as relaxed in r²SCAN+rVV10", "program": "dft"}, "notes": ["The remaining notes are on the crystal's structure and ground state.", "Without a U, the gap in r²SCAN+rVV10 of a compound with moments on an open d shell can be several times too narrow.", "r²SCAN+rVV10 can choose the wrong magnetic order, or give one to a crystal that really has none."], "caution": "The crystal's structure or ground state is in some doubt; see the notes after the results.", "structure": {"cell": {"a": 4.582, "b": 4.901, "c": 4.92, "alpha": 117.4, "beta": 100.11, "gamma": 100.8}, "sites": [["Mn", "1a", 0, 0, 0], ["Pd", "1a", 0.9627, 0.6265, 0.3496], ["O", "1a", 0.1766, 0.0289, 0.3879], ["O", "1a", 0.1936, 0.7324, 0.7819], ["O", "1a", 0.2181, 0.3666, 0.1082], ["O", "1a", 0.7295, 0.857, 0.6307], ["O", "1a", 0.7339, 0.5715, 0.9537], ["O", "1a", 0.7526, 0.1779, 0.2463]], "relaxed_in": "r²SCAN+rVV10", "starting_structure": "a calculated one from the Open Quantum Materials Database"}, "ground_state": {"method": "r²SCAN+rVV10", "program": "dft", "energy_above_hull_meV_per_atom": 578, "magnetic_order": "antiferromagnetic"}, "notes_on_the_results": {"notes": ["The anisotropy is not settled, since second variation comes out unstable, and self-consistent runs alone aren't made for an order of so low a symmetry. The finest k-mesh has 96 points, with a smearing of 0.05 eV. An unstable response may be the method's fault, or the calculated collinear order may be no minimum.", "The remaining notes are on the crystal's structure and ground state.", "The crystal's relaxation began in space group C2 with 8 atoms in the primitive cell, and didn't keep that symmetry.", "Started from a learned potential's guess instead, DFT relaxes the crystal into another form, with space group P1 and 11.27 Å³ per atom, which is 10 meV per atom lower, and which the energy above the hull doesn't count."]}, "run_times": {"this_calculation": ["r²SCAN single point with force-theorem magnetic anisotropy, stopped by an error, 3 runs (16 atoms, 96 k-points, spin-polarised): 79 s to 2.6 min each on 16 vCPUs (AMD EPYC), summing to 5.3 min.", "r²SCAN single point (16 atoms, 96 k-points, spin-polarised): 50 s on 16 vCPUs (AMD EPYC).", "pymatgen, Ewald sums of magnetic dipoles: 2 s on 4 vCPUs (Intel Xeon).", "Together these used 99 vCPU-minutes."]}}